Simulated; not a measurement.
{"formula": "PbMn3Br8", "space_group": "R-3m", "property": "relaxed structure and formation energy", "method": {"name": "r²SCAN+U+rVV10 (U = 1.7 eV on Mn)", "program": "dft", "known_error": "On oxides and halides with a U in our tests, it missed measured formation enthalpies by 0.03 eV per atom and volumes by 2% on average. Its competing phases and elements may have used any of our builds. Put on one zero, their energies agreed within 0.13 meV per atom in nine of ten, but about one magnetic run in fifty ended in another state."}, "notes": ["A learned potential took the relaxation's first steps, and DFT finished it. No distortion of lower symmetry was looked for, except any that an order of spins or orbitals brings, so the crystal may be unstable against one.", "The values with spin–orbit coupling rest on a further run, with no atom moved and the spins started along c. All the others leave it out. In our tests on four compounds of Pb, formation energies lay 0.12 eV per atom below measured enthalpies on average without the coupling, and 0.03 below with it.", "The hull is built from a list of measured and predicted phases of these elements, in the same method. Most of those were relaxed by a learned potential and then loosely by DFT, which in a few left the potential's cell as it was.", "The energies of the metals with a U, and of O₂, F₂ and Cl₂, each have a shift that is fitted to measured formation enthalpies.", "A label such as Br1 counts that element's sites, in the structure's order.", "The formation energy is relative to fcc Pb, Mn's fitted energy and solid Br₂.", "Our list of phases has no other structure of this formula, so none was compared.", "Its gap is called direct or indirect in the zone of the magnetic cell, which is twice as large as the crystal's primitive cell and folds its bands.", "In our tests on five chlorides and bromides, the gap in r²SCAN with a U was up to 1.5 eV too narrow.", "With spin–orbit coupling a gap in r²SCAN+U+rVV10 is usually too narrow, so it needn't be nearer the real one than the gap without.", "r²SCAN+U+rVV10 can choose the wrong magnetic order, or give one to a crystal that really has none."], "structure": {"cell": {"a": 8.039, "c": 18.783}, "sites": [["Pb", "3a", 0, 0, 0], ["Mn", "9e", 0.5, 0, 0], ["Br", "6c", 0, 0, 0.2535], ["Br", "18h", 0.1521, 0.8479, 0.5841]], "relaxed_in": "r²SCAN+U+rVV10 (U = 1.7 eV on Mn)", "before_relaxation": {"source": "a calculated one from the Alexandria database", "space_group": "C2/m", "cell": {"a": 14.052, "b": 8.114, "c": 8.389, "beta": 124.94}, "sites": [["Pb", "2a", 0, 0, 0], ["Mn", "2b", 0, 0.5, 0], ["Mn", "4e", 0.25, 0.25, 0], ["Br", "4i", 0.2592, 0, 0.2248], ["Br", "4i", 0.2597, 0, 0.7847], ["Br", "8j", 0.0143, 0.2735, 0.775]]}}, "values": {"formation_energy_eV_per_atom": -1.17, "energy_above_hull_meV_per_atom": 38, "band_gap_eV": 3.52, "gap_is_direct": false, "least_direct_gap_eV": 3.63, "density_g_per_cm3": 4.79, "volume_Å3_per_atom": 29.2, "magnetic_order": "antiferromagnetic", "kind_of_order_is_decided_in_this_method": true, "net_moment_μB_per_formula_unit": 0.0, "formation_energy_with_spin_orbit_eV_per_atom": -1.144, "band_gap_with_spin_orbit_eV": 3.13, "dimensions_of_bonding": 2, "is_polar": false, "nearest_neighbours_Å": {"Mn–Br": 2.71, "Pb–Br": 2.96}, "neighbours": {"Pb": "6 Br at 2.96 Å [PbBr₆ octahedron, angles 85 to 95°]", "Mn": "6 Br (4 at 2.71 and 2 at 2.76 Å) [MnBr₆ octahedron, angles 85 to 95°]", "Br1": "3 Mn at 2.76 Å", "Br2": "2 Mn at 2.71 Å and 1 Pb at 2.96 Å"}, "lowest_mixture_of_other_formulas": [{"formula": "MnBr2", "space_group": "P-3m1", "share_of_atoms": 0.75, "formation_energy_eV_per_atom": -1.259, "structure_is_from": "the Materials Project"}, {"formula": "PbBr2", "space_group": "Pnma", "share_of_atoms": 0.25, "formation_energy_eV_per_atom": -1.055, "structure_is_from": "the Materials Project"}], "energy_above_that_mixture_meV_per_atom": 38}, "notes_on_the_results": {"notes": ["The crystal's relaxation began in space group C2/m with 12 atoms in the primitive cell, and ended within 0.03 Å of the higher symmetry of space group R-3m.", "Through its 6 Br, Pb shares edges with 6 Mn. Through its 6 Br, Mn shares edges with 2 Pb and 4 Mn.", "The strongest bonds, judged by their lengths, form layers, and the shortest contact between those is Br–Br at 3.80 Å.", "Occupations of the d shells' natural orbitals, out of 1 for each spin, with U = 1.7 eV on Mn: Mn, majority 1.00 × 5 and minority 0.10, 0.09, 0.02 × 3."]}, "run_times": {"relaxation_and_ground_state": ["The learned potential PET-OMat, first guess at the structure, which DFT may not use (12 atoms): 10 s on 4 vCPUs (AMD EPYC).", "r²SCAN+U+rVV10 single point, 4 runs (12 atoms, spin-polarised): from 20 s (24 k-points, light settings) to 27 s (36 k-points, light settings) on 4 vCPUs (Intel Xeon), summing to 1.7 min.", "r²SCAN+U+rVV10 single point, 11 runs (spin-polarised, light settings): from 6 s (12 atoms, 48 k-points) to 17 s (24 atoms, 24 k-points) on 16 vCPUs (Intel Xeon), summing to 2.1 min.", "r²SCAN+U+rVV10 relaxation, 7 runs (spin-polarised): from 8 s (12 atoms, 3×3×3 k-mesh, 3 steps) to 31 s (12 atoms, 128 k-points, 2 steps) on 16 vCPUs, summing to 1.9 min.", "r²SCAN+U+rVV10 single point with band energies, 3 runs (24 atoms, spin-polarised): from 23 s (64 k-points, bands at 16 k-points) to 26 s (64 k-points, bands at 27 k-points) on 16 vCPUs (Intel Xeon), summing to 74 s.", "r²SCAN+U+rVV10+SOC single point with band energies, 2 runs (24 atoms, 16 k-points): 43 s (with a search for the band edges over many further k-points) and 50 s (bands at 10 k-points) on 16 vCPUs (Intel Xeon).", "Together these used 1.9 vCPU-hours."]}}